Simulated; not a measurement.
{"formula": "Ag3SbSe4", "space_group": "I-42m", "property": "optical response and colour of a metal", "method": {"name": "r²SCAN+rVV10", "program": "dft", "known_error": "In our tests on 21 metals, its reflectance near 633 nm missed the measured one by 4 percentage points in the median, but by 19 to 28 in copper, TiN and AuAl₂, and in an earlier test by 38 in VN."}, "notes": ["The spectrum is that of independent particles, without local fields or spin–orbit coupling. The free electrons' damping isn't calculated, but taken as 0.1 eV. The transitions between bands are smeared by 0.1 eV, and their lifetimes, which would smooth peaks and dips, are left out.", "A reflectance is a flat surface's at normal incidence, and the colour is that of its mirror reflection in daylight. They and ε are means over polarisations. The film is free-standing and has that mean ε, and the sunlight is AM1.5G. The sphere is far smaller than the wavelength, and a value for a range is a mean over photon energy. The dip is the lowest clear local minimum from 390 to 750 nm, and its place is only rough.", "r²SCAN+rVV10 puts the filled d bands of Ag too high, so any transitions from them begin too low, in a true metal by some tenths of an eV.", "The remaining notes are on the crystal's structure and ground state.", "r²SCAN+rVV10 puts Cu's and Ag's filled d levels too high, so such a compound's gap is typically 0.6 to 1.1 eV too narrow, and can close."], "caution": "Some of these results are doubtful; see the notes after them.", "values": {"unscreened_plasma_energy_of_free_electrons_eV": null, "polarisation_of_plasmon_and_onset": "none, as they are those of the mean ε", "lowest_plasmon_eV": null, "interband_onset_eV": null, "reflectance_percent": {"450 nm": 30, "550 nm": 25, "633 nm": 22, "650 nm": 21}, "permittivity_at_633_nm": {"ε1": 6.7, "ε2": 2.8}, "dip_in_reflectance": {"wavelength_nm": 680, "reflectance_percent": 20}, "interband_ε2": {"0.5 eV": 4.4, "0.75 eV": 5.2, "1 eV": 9.5, "1.25 eV": 9.8, "1.5 eV": 6.8, "2 eV": 2.9, "3 eV": 8.3, "5 eV": 5.3}, "colour_CIELAB": {"L*": 57, "a*": 0, "b*": -7, "C*": 7}, "sunlight_absorbed_by_an_opaque_piece_percent": 71, "daylight_through_a_10_nm_film_percent": 64, "width_of_hyperbolic_range_eV": 0.0, "absorption_of_a_small_sphere_in_water_um2_per_um3": {"400 to 700 nm": 7.5, "700 to 1350 nm": 6.8}, "mean_interband_ε2_from_800_to_2500_nm": 7.4}, "structure": {"cell": {"a": 6.041, "c": 11.893}, "sites": [["Ag", "2a", 0, 0, 0], ["Ag", "4d", 0, 0.5, 0.25], ["Sb", "2b", 0, 0, 0.5], ["Se", "8i", 0.2413, 0.2413, 0.3765]], "relaxed_in": "r²SCAN+rVV10", "starting_structure": "a calculated one from the Alexandria database"}, "ground_state": {"method": "r²SCAN+rVV10", "program": "dft", "energy_above_hull_meV_per_atom": 52, "magnetic_order": "none"}, "notes_on_the_results": {"notes": ["In this method it is a semimetal, whose few free carriers depend on how the Fermi level is smeared. Their plasma energy comes out about 0.1 eV, which is too rough to count as a value, and the plasmon gets none either.", "Up to 8 eV, the mean ε₂ of the transitions between bands has local peaks of 11 at 1.2 eV, 9.2 at 3.2 eV, 8.5 at 4.0 eV and 7.9 at 6.2 eV. It is already over 1 at 0.3 eV, the lowest energy that is looked at, so no onset is given.", "Between 0.5 and 5 eV, a small sphere of it in water absorbs with its most prominent peak at 3.44 eV, where its cross-section for each volume is 27 μm² per μm³ and ε is 3.1 + 7.7i for the polarisation that absorbs most. By 5 eV that cross-section has risen further, to 36. The sphere's plasmon needs ε₁ near −3.5 and a small ε₂.", "From 7.62 eV to 7.85 eV, ε₁ is negative for one polarisation and positive for another. But to count as hyperbolic it has to be larger in size than ε₂ in both, and no such range is 0.05 eV wide. Within that stretch it comes nearest at 7.69 eV, where ε is −0.51 + 5.1i across c and 0.52 + 5.0i along c."]}, "run_times": {"this_property": ["r²SCAN+rVV10 single point with independent-particle optics (8 atoms, 245 k-points, 60 empty bands): 29 min on 4 vCPUs (AMD EPYC)."]}}